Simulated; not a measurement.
{"formula": "IrSb3", "space_group": "Im-3", "property": "elastic stiffness", "method": {"name": "r²SCAN, from the stresses under strains of about 1% with the atoms relaxed, at 0 K", "program": "dft", "known_error": "In our tests of r²SCAN on semiconductors and insulators without moments, the bulk modulus was typically 6% from the measured one (167 crystals), and the shear modulus 4%, mostly too high (57)."}, "notes": ["The constants are the independent ones, in Voigt's notation.", "The first three moduli are a polycrystal's, as Hill's means of Reuss's and Voigt's bounds, and they give the sound speeds and the Debye temperature. The hydrostatic bulk modulus is a single crystal's, in the limit of zero pressure. The minimum conductivity is Cahill's estimate of what vibrations alone would carry in the same solid fully disordered, at high temperature, and isn't the crystal's.", "An elastically stable crystal can still have unstable vibrations.", "The values leave out spin–orbit coupling.", "The remaining notes are on the crystal's structure and ground state.", "The ground state's two gaps alone don't show whether spin–orbit coupling has inverted the bands."], "caution": "The crystal's structure or ground state is in some doubt; see the notes after the results.", "values": {"bulk_modulus_GPa": 108, "shear_modulus_GPa": 68.8, "young_modulus_GPa": 170, "poisson_ratio": 0.24, "elastically_stable": true, "elastic_constants_GPa": {"C11": 220, "C12": 52.7, "C44": 60.5}, "density_g_per_cm3": 9.13, "hydrostatic_bulk_modulus_GPa": 108, "bulk_modulus_bounds_GPa": [108, 108], "shear_modulus_bounds_GPa": [68.0, 69.7], "universal_anisotropy_index": 0.12, "bulk_over_shear_modulus": 1.57, "young_moduli_along_x_y_z_GPa": [199, 199, 199], "linear_compressibilities_along_x_y_z_per_TPa": [3.08, 3.08, 3.08], "longitudinal_sound_speed_km_per_s": 4.68, "transverse_sound_speed_km_per_s": 2.75, "mean_sound_speed_km_per_s": 3.04, "debye_temperature_K": 309, "minimum_lattice_thermal_conductivity_W_per_m_K": 0.66}, "measured": ["Measured: Debye temperature 303 K (skutterudite).", "Measured: bulk modulus 105 GPa (skutterudite, powder, 298 K, Birch fit below 10 GPa, B0' fixed at 6, high-pressure XRD).", "Measured: density 9.35 g/cm³ (skutterudite).", "Measured: density 9.35 g/cm³ (skutterudite, 298 K, X-ray density).", "Measured: longitudinal speed of sound 4675 m/s (skutterudite, 298 K, ultrasonic).", "Measured: mean speed of sound 3.015 km/s.", "Measured: transverse speed of sound 2717 m/s (skutterudite, 298 K, ultrasonic).", "Measured: transverse speed of sound 2717 m/s, or 2.717 km/s (skutterudite, 298 K, ultrasonic)."], "structure": {"cell": {"a": 9.327}, "sites": [["Ir", "8c", 0.25, 0.25, 0.25], ["Sb", "24g", 0, 0.1534, 0.3397]], "relaxed_in": "r²SCAN", "starting_structure": "a measured one from the Crystallography Open Database"}, "ground_state": {"method": "r²SCAN", "program": "dft", "energy_above_hull_meV_per_atom": 0, "magnetic_order": "none"}, "notes_on_the_results": {"notes": ["The remaining notes are on the crystal's structure and ground state.", "In r²SCAN, a gap as narrow as this crystal's is often half the real one, or less."]}, "run_times": {"this_property": ["r²SCAN relaxation in a fixed cell for the elastic constants, 2 runs (16 atoms, 7×7×7 k-mesh, 5 steps): 2.4 to 3.2 min each on 16 vCPUs (AMD EPYC)."]}}